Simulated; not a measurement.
{"formula": "BaCu4TiO(PO4)4", "space_group": "P4/nmm", "property": "electric field gradients and quadrupole couplings", "method": {"name": "r²SCAN+U (U = 3 eV on Cu and 1.4 eV on Ti)", "program": "dft", "known_error": "In our tests on 74 crystals, none a known magnet or with a U, 83 quadrupole couplings lay typically 10% from the measured ones, but small ones can be far off, and in four salts with nearly degenerate d orbitals Fe's Mössbauer splittings were mostly 1.6 to 3 times too large."}, "notes": ["The gradients are for atoms at rest. Vzz is the tensor's principal value of largest size. A coupling is the size of eQVzz/h, for the isotope's tabulated quadrupole moment Q (Stone, IAEA, INDC(NDS)-0833, 2021). A site's number counts its element's sites in the structure's order.", "The gradients are those of the magnetic state, whose order, uneven filling of the orbitals or slight distortion can give a site a gradient or an asymmetry that the structure's symmetry forbids. Where it makes a site's atoms differ, the largest is given. An NQR line leaves out the hyperfine field of that order, which would split it.", "The remaining notes are on the crystal's structure and ground state.", "In our tests on ten oxides and oxychlorides of divalent Cu, the gap in r²SCAN with a U missed measured ones by 0.4 eV on average, and was from 1.0 too narrow to 0.4 too wide.", "r²SCAN+U can choose the wrong magnetic order, or give one to a crystal that really has none."], "caution": "Some of these results are doubtful; see the notes after them.", "values": {"sites": {"Ba": {"Vzz_1e21_V_per_m2": -6.97, "asymmetry": 0.0, "isotope": "137Ba", "quadrupole_coupling_size_MHz": 39.8, "highest_NQR_line_MHz": 19.9}, "Cu": {"Vzz_1e21_V_per_m2": -13.1, "asymmetry": 0.02, "Vzz_axis": "at 86° to its shortest bond (to O)", "isotope": "63Cu", "quadrupole_coupling_size_MHz": 69.7, "highest_NQR_line_MHz": 34.8}, "Ti": {"Vzz_1e21_V_per_m2": 0.44, "asymmetry": 0.0, "isotope": "49Ti", "quadrupole_coupling_size_MHz": 2.65, "highest_NQR_line_MHz": 0.569}, "P": {"Vzz_1e21_V_per_m2": 1.96, "asymmetry": 0.23}, "O1": {"Vzz_1e21_V_per_m2": -0.008, "asymmetry": 0.0, "isotope": "17O", "quadrupole_coupling_size_MHz": 0.005, "highest_NQR_line_MHz": 0.0015}, "O2": {"Vzz_1e21_V_per_m2": -10.1, "asymmetry": 0.84, "isotope": "17O", "quadrupole_coupling_size_MHz": 6.25, "highest_NQR_line_MHz": 1.7}, "O3": {"Vzz_1e21_V_per_m2": 9.47, "asymmetry": 0.2, "isotope": "17O", "quadrupole_coupling_size_MHz": 5.86, "highest_NQR_line_MHz": 1.75}, "O4": {"Vzz_1e21_V_per_m2": 9.12, "asymmetry": 0.52, "isotope": "17O", "quadrupole_coupling_size_MHz": 5.64, "highest_NQR_line_MHz": 1.61}}}, "structure": {"origin_choice": 2, "cell": {"a": 9.656, "c": 7.119}, "sites": [["Ba", "2a", 0.75, 0.25, 0], ["Cu", "8i", 0.25, 0.0201, 0.4021], ["Ti", "2c", 0.25, 0.25, 0.9832], ["P", "8j", 0.0438, 0.0438, 0.7401], ["O", "2c", 0.25, 0.25, 0.2234], ["O", "8j", 0.1067, 0.1067, 0.5561], ["O", "8j", 0.1116, 0.1116, 0.9107], ["O", "16k", 0.0776, 0.6115, 0.7427]], "relaxed_in": "r²SCAN+U (U = 3 eV on Cu and 1.4 eV on Ti)", "starting_structure": "a calculated one from the Open Quantum Materials Database"}, "ground_state": {"method": "r²SCAN+U", "program": "dft", "energy_above_hull_meV_per_atom": 0, "magnetic_order": "antiferromagnetic"}, "notes_on_the_results": {"notes": ["Among the atoms of Cu, Vzz lies along 4 different directions.", "By Löwdin's projections, Cu's d orbitals hold 9.24 electrons, and dxy + dx²−y² − (dxz + dyz)/2 − dz² is −0.68, with z along the axis of Vzz. These counts move charge from anions to cations, so they compare only between sites with like neighbours, and to about 0.03 electron. A positive imbalance makes Vzz more positive, but uneven p orbitals, which aren't counted, often outweigh it.", "Where the asymmetry is near 1, Vzz's sign and axis say little.", "The remaining notes are on the crystal's structure and ground state.", "In rougher runs, whose k-points may differ, another magnetic order lies only 2.8 meV per Cu above the one that is given, and has a gap in r²SCAN+U that is about 0.4 eV narrower.", "The electrons with a U may settle in several states, and this is the lowest that a search found in this cell."]}, "run_times": {"this_property": ["r²SCAN+U single point with electric field gradients (54 atoms, 72 k-points, spin-polarised): 74 s on 16 vCPUs (AMD EPYC).", "r²SCAN+U single point (54 atoms, 72 k-points, spin-polarised): 2.9 min on 16 vCPUs (Intel Xeon).", "Together these used 67 vCPU-minutes."]}}